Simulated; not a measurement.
{"formula": "ZnP2", "space_group": "P2_1/c", "property": "refractive index and optical absorption", "method": {"name": "r²SCAN by independent particles, moved to HSE06's gap, without excitons, local fields, phonons or spin–orbit coupling", "program": "dft", "known_error": "In our tests on 54 crystals with direct gaps over 1.2 eV, it missed the refractive index measured below the gap by 3% on average, while Abbe numbers were about a quarter too high, and absorption near the edge was often only half the measured."}, "notes": ["The onsets share the error of HSE06's gap. In our tests on 150 semiconductors to which it gave 1 to 4 eV, HSE06 missed the measured gap by 0.3 eV on average, and was up to about 1 eV too narrow in ionic ones."], "caution": "Some of these results are doubtful; see the notes after them.", "structure": {"cell": {"a": 8.811, "b": 7.264, "c": 7.534, "beta": 102.35}, "sites": [["Zn", "4e", 0.082, 0.2472, 0.3945], ["Zn", "4e", 0.3923, 0.5962, 0.2244], ["P", "4e", 0.0766, 0.7439, 0.8949], ["P", "4e", 0.2351, 0.5191, 0.4401], ["P", "4e", 0.242, 0.5157, 0.9283], ["P", "4e", 0.3756, 0.573, 0.7166]], "relaxed_in": "r²SCAN", "starting_structure": "a calculated one from the Materials Project"}, "values": {"refractive_index_at_long_wavelengths": 2.96, "electronic_permittivity": 8.78, "refractive_index_at_589_nm": 3.16, "refractive_index_at_589_nm_by_polarisation": {"at 7° from c": 3.08, "along b": 3.17, "nearly perpendicular to the bc plane": 3.23}, "birefringence_at_long_wavelengths": 0.136, "birefringence_at_589_nm": 0.151, "abbe_number": null, "onset_of_direct_absorption_at_1_per_μm_eV": 1.53, "onset_above_band_gap_eV": 0.09, "onset_of_direct_absorption_at_10_per_μm_eV": 3.13, "direct_absorption_at_589_nm_per_μm": 2.5, "efficiency_of_an_ideal_solar_cell_0.5_μm_thick_by_direct_absorption_percent": 27.6}, "measured": ["Measured on ZnP2 (P41212): refractive index 3.28 (single crystal, at 632.8 nm, in the basal plane, 293 K).", "Measured on ZnP2 (P41212): refractive index 3.115 (single crystal, at 632.8 nm, along c, 293 K)."], "ground_state": {"method": "r²SCAN", "program": "dft", "energy_above_hull_meV_per_atom": 0, "magnetic_order": "none"}, "notes_on_the_results": {"notes": ["Every transition is moved up by 0.48 eV, which makes the least direct gap 1.44 eV, as in HSE06. That is also its band gap.", "The transition across r²SCAN's least direct gap, at Γ, is weak: its Kane energy 2|p|²/m is 0.65 eV, as a mean over polarisations. The first transition at that point whose mean Kane energy is 1 eV or more lies 1.66 eV higher.", "Some polarisation reaches 1 per μm at 1.46 eV, and at 1.93 eV all of them do, a spread of 0.47 eV.", "Up to 8 eV, the mean ε₂, smoothed, has peaks of 1.0 at 1.9 eV and 17 at 4.8 eV.", "Light of 589 nm lies above the direct gap, so the index there is the real part of a complex one, which we haven't tested and which can change fast with the wavelength. The mean index rises by 0.2472 from 656 to 486 nm, for an Abbe number of 8.7, which doesn't count, since the crystal absorbs at or near those wavelengths.", "Sunlight (AM1.5G) offers 31.1 mA/cm² above the band gap of 1.44 eV, of which a film 500 nm thick on a mirror, with no reflection at its front, absorbs 26.3. With only the radiative loss of a perfect absorber with that gap, a film's efficiency would be 27.6%.", "The remaining notes are on the crystal's structure and ground state.", "At its size, the gap in r²SCAN is typically 20 to 40% too narrow, by our tests, and can be under half the real one."]}, "run_times": {"this_property": ["HSE06 single point with band energies (24 atoms, 36 k-points, bands at 1 k-point): 2.5 min on 32 vCPUs (AMD EPYC).", "r²SCAN single point with independent-particle optics, 2 runs (24 atoms, 72 k-points): 15 s (1 k-point for the optics, 34 empty bands) and 4.0 min (91 empty bands) on 16 vCPUs.", "Together these used 2.5 vCPU-hours."]}}